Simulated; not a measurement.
{"material": "amorphous In₇₅Sn₁₅Ga₁₀ oxide", "nominal_atomic_percent": {"Ga": 3.88, "In": 29.13, "O": 61.17, "Sn": 5.83}, "how_its_cells_were_made": "The learned potential PET-MAD-S 1.6 cooled 6 melts of about 103 atoms (starting temperature 3100 to 3400 K) at 69 to 220 K/ps, with its pressure corrected to DFT's, to 45% of their starting temperature, and then to 300 K in a few ps. VASP, in r²SCAN+rVV10 without spin, then relaxed each glass's atoms and volume at 0 K. Springs kept the hot anions from pairing. So fast a quench leaves more disorder than a real glass has, and the composition may really crystallise or unmix.", "cell": "Number 3 of 6. One cell's values scatter about the glass's.", "atoms_in_the_cell": {"Ga": 4, "In": 30, "O": 63, "Sn": 6}, "structure": {"method": "A learned potential's quench, last relaxed in r²SCAN+rVV10 by our DFT code.", "cubic_cell_side_angstrom": 11.018, "positions_angstrom": {"Ga": [[3.16, 1.14, 3.33], [1.99, 0.53, 7.85], [8.9, 10.98, 1.76], [9.37, 0.63, 10.14]], "In": [[5.45, 10.38, 2.84], [5.63, 1.6, 5.43], [0.58, 3.11, 5.79], [10.94, 5.85, 9.51], [3.14, 4.37, 4.11], [3.7, 4.87, 10.77], [4.98, 0.08, 8.3], [3.23, 3.7, 7.65], [1.25, 10.7, 10.81], [4.47, 7.06, 7.77], [4.15, 6.79, 2.31], [7.33, 7.63, 2.07], [9.14, 6.78, 6.93], [7.36, 5.87, 9.89], [7.49, 8.76, 9.11], [6.4, 4.29, 6.71], [3.45, 9.37, 5.43], [1.48, 6.71, 5.32], [6.94, 2.58, 10.33], [5.82, 6.77, 4.89], [5.97, 3.85, 2.36], [8.61, 1.9, 4.33], [10.01, 8.35, 0.48], [3.82, 1.59, 0.06], [9.55, 5.25, 4.44], [9.73, 10.65, 7.2], [10.21, 8.94, 3.99], [0.46, 1.97, 2.58], [1.14, 5.79, 1.66], [9.15, 4.56, 1.52]], "O": [[8.09, 1.04, 0.51], [7.58, 4.39, 0.24], [0.12, 1.19, 9.66], [4.91, 5.57, 6.3], [0.76, 5.48, 3.68], [10.27, 7.19, 5.21], [9.08, 6.63, 8.95], [7.68, 5.81, 5.63], [3.41, 10.69, 7.03], [6.37, 7.05, 8.59], [10.25, 10.55, 0.51], [10.06, 1.66, 6.62], [3.01, 9.9, 0.77], [1.68, 0.09, 2.96], [2.08, 4.62, 6.01], [4.22, 0.27, 4.56], [5.43, 1.35, 9.81], [8.18, 8.69, 7.06], [4.47, 1.08, 2.01], [0.17, 8.56, 2.21], [10.33, 3.2, 4.13], [0.76, 10.15, 7.52], [5.72, 8.95, 1.37], [3.92, 8.93, 3.36], [6.02, 6.01, 2.83], [7.6, 2.71, 5.99], [10.81, 3.38, 1.14], [6.91, 0.37, 4.09], [2.68, 7.81, 6.72], [8.41, 1.78, 9.02], [9.83, 0.79, 3.07], [3.97, 5.26, 8.76], [2.82, 3.0, 9.74], [9.13, 10.24, 5.24], [4.95, 2.68, 7.08], [5.33, 8.52, 6.17], [0.45, 6.86, 7.76], [9.04, 10.15, 9.09], [1.74, 1.67, 0.8], [0.62, 8.73, 10.1], [6.75, 8.49, 4.0], [1.44, 8.79, 4.52], [5.61, 9.56, 9.57], [8.84, 6.23, 2.73], [3.17, 4.82, 1.94], [3.52, 6.44, 4.29], [1.81, 2.19, 7.18], [5.15, 3.41, 0.48], [4.98, 3.27, 4.12], [7.48, 4.17, 8.48], [6.48, 0.1, 6.81], [2.82, 0.23, 9.48], [3.27, 8.12, 9.24], [4.82, 6.69, 0.22], [10.55, 3.82, 9.12], [7.97, 7.76, 0.02], [7.92, 3.37, 2.88], [10.38, 6.23, 0.52], [9.98, 4.55, 6.52], [2.4, 7.46, 1.46], [2.07, 2.54, 3.91], [8.68, 9.26, 2.33], [1.53, 5.02, 10.68]], "Sn": [[0.88, 2.96, 10.41], [7.12, 9.66, 5.6], [9.11, 3.11, 7.72], [1.52, 8.43, 8.32], [4.35, 8.65, 10.86], [2.06, 9.16, 2.54]]}}, "density": {"method": "The volume that VASP's r²SCAN+rVV10 gave after the learned potential's quench.", "known_error": "It was 4% from the measured density (root mean square) in 45 oxide glasses and dense films.", "g_per_cm3": 6.76}, "thermal_conductivity": {"method": "Calculated by the harmonic theory of Allen and Feldman, in r²SCAN+rVV10 without spin, by our plane-wave PAW DFT code. That relaxed the cell's atoms again at its volume, to 0.003 eV/Å, and found its force constants by perturbation theory, at 500 eV and Γ. They were interpolated to 4×4×4 wavevectors, with the long-ranged forces of the Born charges. A mode's diffusivity sums its couplings to the others by the heat flux, and we gave that sum's delta function a Gaussian's standard deviation of 0.96 meV, which is four spacings of the lower half of the modes. The modes have Bose–Einstein statistics, and the structure is frozen at every temperature. Anharmonicity, the long free paths of sound waves, any electrons' heat and a film's interfaces are left out.", "known_error": "It usually reads low, and it failed its check on films. For about 55 bulk oxide glasses at room temperature, it gave a median 0.8 of the measured value, and 0.65 to 1.1 for eight in ten. About a quarter of those were measured as diffusivities, which we multiplied by our own heat capacities. For 19 oxide and nitride films the median was 0.8 too, but that range was 0.5 to 1.6, and it predicted the changes between one laboratory's films no better than assuming none. In–Zn and In–Ga–Zn oxides read 0.45 to 0.75, and no oxide of Hf or Zr could be checked. Other temperatures are nearly unchecked, and the cold values can be much lower still, as Si₃N₄'s was at 100 K.", "at_300_k_w_per_m_k": 0.808, "along_x_y_and_z_at_300_k_w_per_m_k": [0.806, 0.779, 0.837], "by_temperature_w_per_m_k": {"100 K": 0.46, "150 K": 0.599, "200 K": 0.695, "250 K": 0.762, "300 K": 0.808, "400 K": 0.863, "500 K": 0.893, "600 K": 0.911}}, "dielectric_response": {"method": "Perturbation theory in r²SCAN+rVV10 by our DFT code, on a shifted 2×2×2 mesh, with the ions' part from the harmonic modes at Γ. One soft mode can dominate that part in a cell.", "known_error": "These weren't themselves checked against measurements. In 356 oxide cells both constants were a median 2% above those of a method in VASP, whose static constant erred by about 25% against measured oxides. That one was 1.6 to 1.8 times too high for five of nine films with much La or Zr, and only 0.4 to 0.6 of the four highest measured constants, those of Nb₂O₅, SrTa₂O₆, LaLuO₃ and a bismuth borate.", "electronic_dielectric_constant": 4.48, "static_dielectric_constant": 18.7, "mean_born_charges_e": {"Ga": 2.86, "In": 3.32, "O": -2.14, "Sn": 3.99}}, "notes_on_the_results": {"remarks": ["4 of the 6 melts showed Bragg peaks at first, and ended amorphous only when cooled again, faster."]}, "run_times": ["r²SCAN+rVV10 relaxation, perturbation theory with a field and Allen–Feldman sums in our DFT code (103 atoms): 989 s on 16 vCPUs (AMD EPYC)."]}